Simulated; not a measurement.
{"formula": "Ca2PbMgBr8", "space_group": "P2/m", "property": "refractive index and optical absorption", "method": {"name": "r²SCAN with spin–orbit coupling, by independent particles, with the shift that would give HSE06's gap without the coupling, and without excitons, local fields or phonons", "program": "dft", "known_error": "In our tests it missed 15 measured gaps of compounds of Tl, Pb or Bi by 0.4 eV on average, mostly too low, and eight refractive indices were 4% too high."}, "notes": ["Each transition is smeared by 0.1 eV, which limits how well an onset is placed.", "In our tests on five halides of Tl or Pb, HSE06's gap with the coupling was 0.4 to 1.0 eV narrower than the measured one.", "The remaining notes are on the crystal's structure and ground state.", "Without spin–orbit coupling, the gap in r²SCAN+rVV10 of a halide of Tl or Pb is typically about 10% too narrow.", "With spin–orbit coupling a gap in r²SCAN+rVV10 is usually too narrow, so it needn't be nearer the real one than the gap without."], "structure": {"cell": {"a": 6.447, "b": 8.57, "c": 6.825, "beta": 90.33}, "sites": [["Ca", "2i", 0, 0.2603, 0], ["Pb", "1g", 0.5, 0, 0.5], ["Mg", "1h", 0.5, 0.5, 0.5], ["Br", "2m", 0.2386, 0, 0.8595], ["Br", "2n", 0.2557, 0.5, 0.8298], ["Br", "4o", 0.2602, 0.2768, 0.3474]], "relaxed_in": "r²SCAN+rVV10", "starting_structure": "a calculated one from the Alexandria database"}, "values": {"refractive_index_at_long_wavelengths": 1.93, "electronic_permittivity": 3.73, "refractive_index_at_589_nm": 2.0, "refractive_index_at_589_nm_by_polarisation": {"at 41° from a": 1.96, "at 40° from c": 2.0, "along b": 2.04}, "birefringence_at_long_wavelengths": 0.071, "birefringence_at_589_nm": 0.082, "abbe_number": 19, "onset_of_direct_absorption_at_1_per_μm_eV": 3.84, "onset_above_band_gap_eV": 0.23, "onset_of_direct_absorption_at_10_per_μm_eV": 3.96, "direct_absorption_at_589_nm_per_μm": 0, "efficiency_of_an_ideal_solar_cell_0.5_μm_thick_by_direct_absorption_percent": 0.2}, "ground_state": {"method": "r²SCAN+rVV10", "program": "dft", "energy_above_hull_meV_per_atom": 37, "magnetic_order": "none"}, "notes_on_the_results": {"notes": ["Every transition is moved up by 0.49 eV, which without the coupling would make the least direct gap 4.67 eV, as in HSE06. The coupling narrows r²SCAN's least direct gap by 0.83 eV, to 3.35 eV, which the shift makes 3.84 eV. It narrows r²SCAN's band gap by 0.65 eV, and the same change turns the 4.26 eV in HSE06 into 3.61 eV.", "All polarisations reach 1 per μm together, at 3.84 eV.", "Up to 11 eV, the mean ε₂, smoothed by 0.1 eV, has peaks of 2.2 at 4.2 eV, 4.7 at 7.0 eV and 3.9 at 9.0 eV.", "Without the coupling, by the same functional and shift, absorption would reach 1 per μm at 4.67 eV, which is 0.41 eV above its band gap of 4.26 eV; the spread between polarisations would be 0.23 eV; the index at 589 nm would be 1.97; the Abbe number would be 23.3; a film's efficiency would be 0.0%."]}, "run_times": {"this_property": ["r²SCAN single point, 2 runs (12 atoms): 10 s (36 k-points) and 60 s (96 k-points) on 4 vCPUs (Intel Xeon).", "r²SCAN single point with band energies (12 atoms, 36 k-points, bands at 75 k-points): 11 s on 16 vCPUs (Intel Xeon).", "r²SCAN single point with band energies (12 atoms, 36 k-points, bands at 38 k-points): 28 s on 4 vCPUs (Intel Xeon).", "HSE06 single point with band energies (12 atoms, 16 k-points, bands at 5 k-points): 17 s on 16 vCPUs (Intel Xeon).", "r²SCAN+SOC single point with band energies (12 atoms, 36 k-points, with a search for the band edges over many further k-points): 16 s on 16 vCPUs (Intel Xeon).", "r²SCAN+SOC single point with independent-particle optics (12 atoms, 36 k-points, 972-point k-mesh for the optics, 252 bands): 13 min on 16 vCPUs (Intel Xeon).", "r²SCAN single point with independent-particle optics (12 atoms, 36 k-points, 972-point k-mesh for the optics, 126 bands): 87 s on 16 vCPUs (Intel Xeon).", "r²SCAN single point with independent-particle optics (12 atoms, 48 k-points, 24-point k-mesh for the optics, 126 bands, k·p interpolation between the k-points): 2.2 min on 4 vCPUs (Intel Xeon).", "Together these used 4.3 vCPU-hours."]}}